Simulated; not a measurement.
{"formula": "MgPd2Ga2", "space_group": "C2/c", "property": "relaxed structure and formation energy", "method": {"name": "r²SCAN", "program": "dft", "known_error": "On alloys and other crystals with few anions or none in our tests, it missed measured formation enthalpies by 0.05 eV per atom and volumes by 1.5% on average. Its competing phases and elements may have used any of our builds. Put on one zero, their energies agreed within 0.13 meV per atom in nine of ten, but about one magnetic run in fifty ended in another state."}, "notes": ["A learned potential took the relaxation's first steps, and DFT finished it. No distortion of lower symmetry was looked for, except any that an order of spins or orbitals brings, so the crystal may be unstable against one.", "The hull is built from a list of measured and predicted phases of these elements, in the same method. Most of those were relaxed by a learned potential and then loosely by DFT, which in a few left the potential's cell as it was.", "In our tests the cohesive energies of 22 transition metals missed by 0.4 eV per atom on average, and a compound carries its elements' errors in proportion.", "The states at the Fermi level are averaged over about 0.1 eV.", "The formation energy is relative to hcp Mg, fcc Pd (ferromagnetic in r²SCAN, unlike the real metal; the moments lower that metal by about 10 meV per Pd atom) and α-Ga.", "Our list of phases has no other structure of this formula, so none was compared."], "values": {"formation_energy_eV_per_atom": -0.59, "energy_above_hull_meV_per_atom": 28, "cohesive_energy_eV_per_atom": 3.71, "band_gap_eV": 0.0, "states_at_fermi_level_per_eV_per_atom": 0.24, "unenhanced_sommerfeld_coefficient_mJ_per_K2_per_mol_of_atoms": 0.57, "density_g_per_cm3": 7.81, "volume_Å3_per_atom": 16.02, "magnetic_order": "none", "dimensions_of_bonding": 3, "is_polar": false, "nearest_neighbours_Å": {"Pd–Ga": 2.54, "Mg–Pd": 2.66}, "neighbours": {"Mg": "6 Pd (2 at 2.66, 2 at 2.77 and 2 at 2.81 Å) and 8 Ga at 3.01 to 3.28 Å", "Pd": "5 Ga at 2.54 to 2.75 Å, 3 Mg (1 at 2.66, 1 at 2.77 and 1 at 2.81 Å) and 2 Pd at 2.85 and 2.91 Å", "Ga": "5 Pd at 2.54 to 2.75 Å, 2 Ga at 2.67 and 2.73 Å and 4 Mg at 3.01 to 3.28 Å"}, "shortest_distances_of_other_pairs_Å": {"Mg–Mg": 3.86}, "lowest_mixture_of_other_formulas": [{"formula": "MgPdGa", "space_group": "Pnma", "share_of_atoms": 0.6, "formation_energy_eV_per_atom": -0.594, "structure_is_by_analogy": true}, {"formula": "PdGa", "space_group": "P2_13", "share_of_atoms": 0.4, "formation_energy_eV_per_atom": -0.656, "structure_is_from": "the Materials Project"}], "energy_above_that_mixture_meV_per_atom": 28}, "structure": {"cell": {"a": 7.482, "b": 6.486, "c": 6.8, "beta": 103.86}, "sites": [["Mg", "4e", 0, 0.1414, 0.25], ["Pd", "8f", 0.1541, 0.2239, 0.6607], ["Ga", "8f", 0.1693, 0.4351, 0.9825]], "relaxed_in": "r²SCAN", "before_relaxation": {"source": "a calculated one from the Alexandria database", "space_group": "C2/c", "cell": {"a": 7.525, "b": 6.586, "c": 6.852, "beta": 104.2}, "sites": [["Mg", "4e", 0, 0.1421, 0.25], ["Pd", "8f", 0.1526, 0.2215, 0.6593], ["Ga", "8f", 0.1699, 0.436, 0.9814]]}}, "notes_on_the_results": {"notes": ["The relaxed crystal is itself among the listed phases, one from Alexandria.", "No lower state came from starting with parallel spins.", "Its electrons could fill whole bands, but these overlap the next by at least 1.27 eV."]}, "run_times": {"relaxation_and_ground_state": ["The learned potential PET-MAD, first guess at the structure, which DFT may not use (10 atoms): 15 s on 4 vCPUs (AMD EPYC).", "r²SCAN single point, 2 runs (10 atoms): 12 s (196 k-points, light settings) and 13 s (60 k-points, spin-polarised) on 4 vCPUs (AMD EPYC).", "r²SCAN single point, 3 runs (10 atoms): from 7 s (196 k-points, spin-polarised, light settings) to 13 s (605 k-points) on 16 vCPUs (AMD EPYC), summing to 28 s.", "r²SCAN relaxation, 2 runs (10 atoms): 13 s (252 k-points, 5 steps) and 22 s (605 k-points, 6 steps) on 16 vCPUs (AMD EPYC).", "r²SCAN single point with band energies (10 atoms, 300 k-points, bands at 399 k-points): 13 s on 16 vCPUs (AMD EPYC).", "Together these used 23 vCPU-minutes."]}}